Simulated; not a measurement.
{"material": "amorphous SiO₂/largely crystalline HfO₂ with an oxide layer of 75% Al and 25% Ag", "family": "dipole layers between amorphous silica and largely crystalline hafnia", "design": {"dopant": "Al", "codopant": "Ag", "share": 25}, "added_cations_1e14_per_cm2": {"Ag": 1.81, "Al": 5.44}, "method": "Learned potentials made this structure. NEP89 quenched the two films, and PET-MAD relaxed them, and then, with every mass set to 25 u, melted the middle of the stack at 5000 K, held it at 3200 K for 4.5 ps, cooled it to 1400 K in 9 ps and then to 100 K, and relaxed it. r²SCAN at 500 eV (PAW, Γ point, dipole correction) then relaxed it for up to 12 steps, towards 0.12 eV/Å. Atoms tagged 0 stayed where the potentials put them, and those tagged 2 moved as one body. The undoped stacks' and crystalline oxides' values were calculated beforehand in the DFT code, with the same PAW files. A threshold shift is the vacuum step of a blank, which is the same stack with a layer of HfO₂, less this stack's.", "check_against_measurements": "This method missed its check: for six elements, differences between mean shifts were 0.32 V off, where 0.25 was allowed and predicting no change gives 0.44. That supports a large change's direction, and not its size. The other quantities are unchecked. No measured shift was compared for Ag. Measured with Al alone, in other stacks: +40 mV for each 10¹⁴/cm² (Suarez-Segovia et al., IEEE Electron Device Letters), and +0.12 V for 0.56 nm of its oxide (Zheng et al., IEEE Transactions on Electron Devices, 2022).", "limits": "There is no silicon channel, gate metal or fixed charge, and the layer was put at the interface by hand. The potentials have no explicit long-range electrostatics. PET-MAD's energies favour large dipoles more than r²SCAN's do, so it probably exaggerates differences between layers. The slab's free faces can set its gap. The melt's height is fixed by an assumed volume for each oxide, which the added thickness mostly repeats.", "note": "This is one small glass. Its step scatters from glass to glass by 0.6 to 1.2 V, depending on the layer, so only the mean of many is a prediction. A state's shares are as the DFT code divides it among the atoms, and another division would give other shares.", "zero_of_the_shifts": "The blank only adds HfO₂ to HfO₂, which should shift nothing, yet its vacuum step lies 0.26 ± 0.05 V from that of the stack with no layer, for an unknown cause. So the zero of these shifts is unsure by about that much, and those from the blank were mostly more negative than the measured ones.", "threshold_shift_of_all_cells_V": {"mean": -0.353, "standard_error": 0.078, "cells": 125, "mean_from_the_stack_with_no_layer": -0.095}, "r2SCAN": {"vacuum_step_hafnia_less_silica_eV": -0.577, "slab_gap_eV": 3.525, "highest_filled_state_shares": {"Si": 0.03, "O": 0.45, "Hf": 0.0, "Al": 0.0, "Ag": 0.52}, "lowest_empty_state_shares": {"Si": 0.03, "O": 0.46, "Hf": 0.41, "Al": 0.02, "Ag": 0.08}, "threshold_shift_V": -0.689, "largest_force_left_eV_per_angstrom": 0.068, "dopants": {"Ag": {"effective_coordination_number": 3.44, "oxygen_bond_angstrom": 2.261, "share_of_its_oxygens_on_Si": 0.78, "share_of_its_oxygens_on_Hf": 0.33}, "Al": {"effective_coordination_number": 4.37, "oxygen_bond_angstrom": 1.81, "share_of_its_oxygens_on_Si": 0.26, "share_of_its_oxygens_on_Hf": 0.78}}, "Si_O_Si_bridges": 42, "oxygens_on_one_Si": 12, "O_O_bonds": 0}, "structure_from_the_learned_potentials": {"cell_angstrom": [10.5, 10.5, 28.0], "elements": "Si O Si O O O O O O Si O O Si O O O Si O O O Si O O O Si O O O O O Si O Si Si Si Si Si Si O O O O O Si Si O O O Si O O Si O Si Si O O Si O Si O O O O Si O O O O O Si O O O O Hf O O O O Hf O O Hf O Hf Hf O O O O O Hf O Hf O Hf O Hf Hf Hf O Hf O Hf O Hf O Hf O O Hf O O Hf O Hf O O O O O O Hf Hf Hf Hf O O O O Hf O O O O O O O O O Hf O O O O Al Ag Ag Al Al O O Al O O O Al O Al O O", "tags": "110101100111101110000000111110101111000111001001001010011001101110010001122221121222121211112112111212122211222112112211121112211222222211112212111111111111111111", "positions_angstrom": [[0.961, 6.937, 13.114], [7.725, 2.61, 12.644], [9.562, 9.841, 6.38], [0.144, 7.756, 11.906], [8.583, 8.67, 5.772], [2.318, 6.492, 12.266], [10.168, 2.689, 11.608], [3.155, 3.699, 7.935], [9.185, 4.072, 5.675], [2.326, 5.634, 10.885], [4.664, 0.98, 12.09], [0.993, 8.882, 9.627], [7.919, 7.428, 9.457], [2.905, 9.26, 7.668], [3.124, 10.302, 10.259], [6.035, 3.598, 9.896], [2.587, 9.046, 9.31], [1.441, 1.63, 7.371], [7.373, 2.01, 5.854], [2.531, 6.176, 7.385], [7.741, 3.559, 6.306], [5.068, 5.57, 7.665], [2.299, 7.861, 5.444], [6.284, 1.317, 8.126], [3.914, 9.83, 14.436], [1.337, 2.692, 9.627], [9.487, 7.26, 9.368], [1.103, 6.186, 9.986], [7.322, 10.142, 12.709], [8.574, 0.166, 7.397], [6.751, 8.906, 11.849], [7.752, 3.458, 7.962], [4.11, 10.036, 11.512], [6.964, 2.538, 9.038], [6.716, 4.902, 10.649], [8.62, 2.912, 11.348], [7.122, 0.737, 6.87], [2.515, 6.272, 5.767], [0.587, 4.054, 7.39], [5.492, 10.36, 14.488], [8.242, 4.467, 11.026], [3.542, 5.288, 9.849], [2.121, 0.061, 5.466], [1.067, 1.28, 5.802], [5.892, 6.255, 13.32], [4.037, 5.784, 5.29], [10.129, 0.573, 5.467], [3.376, 7.784, 9.827], [3.575, 5.255, 8.219], [0.416, 9.106, 6.892], [5.828, 5.448, 11.896], [7.108, 8.424, 6.471], [10.226, 6.03, 13.787], [5.492, 5.781, 6.104], [1.964, 9.177, 6.341], [7.774, 8.392, 10.739], [5.457, 9.296, 10.982], [1.657, 3.068, 8.107], [7.347, 8.009, 8.03], [1.245, 2.816, 11.237], [6.97, 6.138, 9.637], [6.373, 9.893, 6.311], [4.528, 6.265, 14.176], [2.058, 1.82, 12.17], [0.31, 7.561, 10.274], [0.985, 2.749, 5.092], [1.237, 5.369, 5.219], [8.041, 1.974, 10.118], [6.233, 7.219, 5.838], [6.572, 4.59, 5.778], [0.334, 4.105, 5.79], [6.419, 7.81, 13.035], [0.496, 4.314, 18.461], [2.433, 8.253, 21.087], [0.67, 3.32, 22.902], [4.182, 7.14, 21.374], [5.927, 5.733, 20.888], [4.057, 4.348, 19.162], [0.715, 9.686, 19.36], [7.686, 0.513, 22.839], [5.819, 5.666, 18.782], [4.178, 3.324, 22.9], [0.676, 0.511, 22.845], [4.175, 1.889, 21.375], [9.008, 6.203, 17.084], [0.682, 7.137, 21.38], [0.911, 2.627, 17.304], [7.674, 3.323, 22.898], [0.654, 1.668, 19.203], [3.046, 0.663, 14.543], [2.323, 8.773, 17.726], [4.469, 9.58, 18.492], [9.424, 4.472, 22.475], [0.112, 2.954, 15.512], [6.118, 0.241, 18.68], [2.42, 0.476, 20.89], [9.498, 0.205, 18.798], [5.727, 4.209, 17.366], [7.316, 9.59, 14.882], [2.424, 4.472, 22.475], [2.569, 0.044, 18.827], [5.926, 3.004, 21.08], [9.335, 5.339, 18.865], [4.174, 5.764, 22.841], [0.672, 1.886, 21.373], [4.188, 8.572, 22.902], [8.784, 5.861, 15.102], [0.691, 6.803, 19.09], [5.927, 4.474, 22.469], [7.681, 8.572, 22.9], [5.932, 8.256, 21.079], [2.455, 5.463, 18.55], [7.638, 4.319, 18.923], [9.425, 5.732, 20.894], [4.151, 2.831, 17.78], [4.791, 2.716, 13.784], [9.435, 9.725, 22.471], [9.435, 8.254, 21.087], [4.204, 1.518, 19.313], [7.735, 1.677, 19.089], [9.692, 1.233, 17.094], [0.686, 8.569, 22.907], [3.154, 6.499, 16.853], [6.318, 1.503, 13.357], [7.818, 8.051, 17.584], [7.677, 1.888, 21.369], [5.934, 9.722, 22.47], [7.71, 6.834, 19.261], [8.184, 7.819, 15.333], [5.929, 0.48, 20.888], [7.673, 5.765, 22.847], [7.682, 7.14, 21.374], [4.178, 0.513, 22.844], [2.423, 3.0, 21.09], [9.43, 0.479, 20.884], [2.418, 5.728, 20.892], [4.039, 6.898, 19.206], [7.959, 1.001, 14.818], [2.571, 1.386, 17.331], [2.561, 3.928, 17.133], [0.676, 5.761, 22.852], [2.433, 9.722, 22.476], [8.091, 3.461, 16.272], [9.424, 3.007, 21.082], [5.891, 1.753, 17.327], [6.845, 9.696, 16.78], [0.714, 8.345, 18.234], [5.274, 4.137, 15.279], [5.18, 8.054, 8.743], [4.047, 8.005, 17.643], [3.387, 1.775, 13.232], [7.732, 9.546, 19.073], [5.838, 7.23, 17.461], [9.073, 2.132, 15.681], [3.924, 8.646, 15.547], [9.7, 8.89, 17.538], [3.653, 9.259, 12.888], [3.23, 7.046, 15.132], [1.866, 4.247, 11.577], [7.184, 3.025, 17.743], [1.689, 7.484, 14.444], [7.079, 5.54, 14.18]]}, "structure_after_r2SCAN": {"cell_angstrom": [10.5, 10.5, 28.0], "elements": "Si O Si O O O O O O Si O O Si O O O Si O O O Si O O O Si O O O O O Si O Si Si Si Si Si Si O O O O O Si Si O O O Si O O Si O Si Si O O Si O Si O O O O Si O O O O O Si O O O O Hf O O O O Hf O O Hf O Hf Hf O O O O O Hf O Hf O Hf O Hf Hf Hf O Hf O Hf O Hf O Hf O O Hf O O Hf O Hf O O O O O O Hf Hf Hf Hf O O O O Hf O O O O O O O O O Hf O O O O Al Ag Ag Al Al O O Al O O O Al O Al O O", "tags": "110101100111101110000000111110101111000111001001001010011001101110010001122221121222121211112112111212122211222112112211121112211222222211112212111111111111111111", "positions_angstrom": [[0.975, 6.911, 13.073], [7.695, 2.74, 12.595], [9.562, 9.841, 6.38], [0.148, 7.698, 11.856], [8.583, 8.67, 5.772], [2.333, 6.446, 12.249], [10.165, 2.792, 11.608], [3.155, 3.699, 7.935], [9.185, 4.072, 5.675], [2.364, 5.564, 10.893], [4.661, 1.015, 11.985], [0.985, 8.782, 9.576], [7.944, 7.407, 9.424], [2.905, 9.26, 7.668], [3.087, 10.301, 10.204], [6.02, 3.596, 9.865], [2.57, 9.021, 9.294], [1.441, 1.63, 7.371], [7.373, 2.01, 5.854], [2.531, 6.176, 7.385], [7.741, 3.559, 6.306], [5.068, 5.57, 7.665], [2.299, 7.861, 5.444], [6.284, 1.317, 8.126], [4.034, 9.861, 14.309], [1.303, 2.708, 9.618], [9.497, 7.138, 9.333], [1.113, 6.07, 9.997], [7.326, 10.252, 12.539], [8.574, 0.166, 7.397], [6.776, 8.993, 11.704], [7.752, 3.458, 7.962], [4.143, 10.063, 11.401], [6.964, 2.536, 9.031], [6.703, 4.915, 10.586], [8.618, 2.977, 11.308], [7.122, 0.737, 6.87], [2.515, 6.272, 5.767], [0.587, 4.054, 7.39], [5.594, 10.422, 14.392], [8.246, 4.516, 10.924], [3.583, 5.3, 9.842], [2.121, 0.061, 5.466], [1.067, 1.28, 5.802], [5.92, 6.341, 13.195], [4.037, 5.784, 5.29], [10.129, 0.573, 5.467], [3.384, 7.786, 9.838], [3.575, 5.255, 8.219], [0.416, 9.106, 6.892], [5.814, 5.469, 11.816], [7.108, 8.424, 6.471], [10.296, 5.943, 13.72], [5.492, 5.781, 6.104], [1.964, 9.177, 6.341], [7.838, 8.435, 10.653], [5.501, 9.388, 10.804], [1.657, 3.068, 8.107], [7.347, 8.009, 8.03], [1.244, 2.792, 11.23], [6.939, 6.166, 9.592], [6.373, 9.893, 6.311], [4.546, 6.332, 14.02], [1.984, 1.698, 12.108], [0.318, 7.46, 10.235], [0.985, 2.749, 5.092], [1.237, 5.369, 5.219], [8.053, 1.992, 10.108], [6.233, 7.219, 5.838], [6.572, 4.59, 5.778], [0.334, 4.105, 5.79], [6.431, 7.887, 12.866], [0.689, 4.416, 18.197], [2.655, 8.371, 20.839], [0.892, 3.438, 22.654], [4.404, 7.258, 21.126], [6.149, 5.851, 20.64], [4.301, 4.467, 18.909], [0.918, 9.8, 19.128], [7.908, 0.631, 22.591], [6.033, 5.786, 18.535], [4.4, 3.442, 22.652], [0.898, 0.629, 22.597], [4.397, 2.007, 21.128], [9.198, 6.334, 16.878], [0.904, 7.255, 21.132], [1.132, 2.721, 17.051], [7.895, 3.441, 22.65], [0.892, 1.769, 18.941], [3.102, 0.64, 14.422], [2.525, 8.898, 17.508], [4.68, 9.702, 18.251], [9.646, 4.59, 22.227], [0.388, 2.94, 15.217], [6.331, 0.372, 18.428], [2.642, 0.594, 20.642], [9.7, 0.319, 18.562], [5.972, 4.354, 17.087], [7.477, 9.668, 14.695], [2.645, 4.59, 22.227], [2.774, 0.166, 18.586], [6.147, 3.122, 20.832], [9.554, 5.451, 18.641], [4.396, 5.882, 22.594], [0.893, 2.004, 21.125], [4.41, 8.69, 22.654], [8.817, 5.801, 14.994], [0.898, 6.921, 18.85], [6.148, 4.592, 22.221], [7.903, 8.69, 22.652], [6.154, 8.374, 20.831], [2.648, 5.557, 18.348], [7.872, 4.422, 18.65], [9.646, 5.85, 20.646], [4.376, 2.957, 17.541], [4.743, 2.757, 13.648], [9.656, 9.843, 22.223], [9.657, 8.372, 20.839], [4.441, 1.634, 19.057], [7.934, 1.807, 18.845], [9.824, 1.42, 16.89], [0.908, 8.687, 22.66], [3.293, 6.59, 16.686], [6.315, 1.576, 13.275], [8.024, 8.168, 17.359], [7.899, 2.006, 21.121], [6.156, 9.84, 22.222], [7.921, 6.947, 19.024], [8.281, 7.882, 15.135], [6.151, 0.598, 20.64], [7.894, 5.883, 22.599], [7.903, 7.257, 21.126], [4.4, 0.631, 22.596], [2.645, 3.118, 20.842], [9.652, 0.597, 20.636], [2.64, 5.846, 20.644], [4.255, 7.016, 18.971], [8.12, 1.086, 14.63], [2.8, 1.502, 17.087], [2.77, 4.034, 16.913], [0.898, 5.879, 22.604], [2.655, 9.84, 22.228], [8.371, 3.674, 15.95], [9.646, 3.125, 20.834], [6.133, 1.895, 17.051], [7.035, 9.827, 16.578], [0.916, 8.468, 17.996], [5.283, 4.207, 15.064], [5.164, 7.997, 8.715], [4.238, 8.122, 17.418], [3.359, 1.777, 13.122], [7.936, 9.669, 18.849], [6.035, 7.347, 17.227], [9.295, 2.231, 15.395], [4.061, 8.669, 15.398], [9.903, 9.022, 17.3], [3.772, 9.252, 12.778], [3.28, 7.114, 14.981], [2.018, 4.148, 11.593], [7.419, 3.16, 17.452], [1.7, 7.538, 14.369], [7.094, 5.634, 14.057]]}, "run_times": ["melt and quench of 2 cells with the learned potential PET-MAD, 64 runs (162 atoms): 2,179 to 6,500 s each on 4 vCPUs (AMD EPYC, Intel Xeon).", "r²SCAN relaxation, 127 runs (162 atoms): 92 to 948 s each on 16 vCPUs (AMD EPYC, Intel Xeon).", "HSE06 single point, 4 runs (162 atoms): 328 to 1,134 s each on 16 vCPUs (AMD EPYC, Intel Xeon)."]}